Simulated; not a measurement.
{"formula": "FeCl2", "space_group": "R-3m", "property": "relaxed structure and ground state", "method": {"name": "rev-vdW-DF2", "program": "VASP 6.6.1", "in_general": "The crystal is relaxed with density functional theory in VASP, a plane-wave PAW code, using rev-vdW-DF2, a nonlocal van der Waals functional, with spin. DFT starts from a learned potential's guess (PET-MAD or PET-OMat) where that lies near the starting structure, and from the starting structure too where the guess goes far. A few collinear magnetic orders are tried wherever a moment survives, and the relaxation keeps the starting symmetry unless such an order lowers it. All this is at 0 K, for perfectly ordered crystals, without zero-point energy, spin–orbit coupling or a Hubbard U. VASP gives the energies, forces and stresses, and our own optimiser moves the atoms and the cell, with the stress corrected for the finite cutoff.", "caveats": ["This functional's exchange is a GGA's, which makes a magnetic insulator's gap far too narrow, or closes it. In our test rev-vdW-DF2 gave NiCl₂ 1.0 eV, where HSE06 gave 4.2.", "The ground state's runs didn't search the filling of the open d or f shell, so a state of lower energy, perhaps with a gap, may have been missed."]}, "notes": ["This functional's exchange is a GGA's, which makes a magnetic insulator's gap far too narrow, or closes it. In our test rev-vdW-DF2 gave NiCl₂ 1.0 eV, where HSE06 gave 4.2."], "caution": "Some of these results are doubtful; see the notes after them.", "structure": {"cell": {"a": 3.476, "c": 17.606}, "sites": [["Fe", "3a", 0, 0, 0], ["Cl", "6c", 0, 0, 0.2534]], "relaxed_in": "rev-vdW-DF2", "starting_structure": "a calculated one from the Materials Project", "before_relaxation": {"space_group": "R-3m", "cell": {"a": 3.526, "c": 18.275}, "sites": [["Fe", "3a", 0, 0, 0], ["Cl", "6c", 0, 0, 0.2579]]}}, "values": {"volume_Å3_per_atom": 20.47, "density_g_per_cm3": 3.43, "formation_energy_eV_per_atom": -0.865, "band_gap_eV": 0.0, "magnetic_order": "antiferromagnetic", "net_spin_moment_μB_per_formula_unit": 0.0, "largest_atomic_spin_moment_μB": 3.46}, "notes_on_the_results": {"notes": ["Relaxed FeCl₂: space group R-3m, 3 atoms in the primitive cell, 20.47 Å³ per atom, 3.43 g/cm³", "Neighbours: Fe has 6 Cl at 2.45 Å [FeCl₆ octahedron]. Cl has 3 Fe at 2.45 Å. The shortest Fe–Fe distance is 3.48 Å.", "The strongest bonds, judged by their lengths, form layers, and the shortest contact between those is Cl–Cl at 3.65 Å.", "Formation energy: −0.865 eV per atom, from ferromagnetic bcc Fe (space group Im-3m) and Cl₂ molecules.", "Magnetism: undecided, since the lowest states are too close to rank with confidence. One has a net moment of 4.0 μB per formula unit, and the results here are for another, which is antiferromagnetic, with no net moment. Spins are parallel out to 6.02 Å, and opposed in all of the Fe–Fe pairs at 6.20 Å and in none at 6.95 Å. The spins form alternating (001) layers, 5.9 Å apart. The moments within atomic spheres, whose radii are about 0.4 of each atom's shortest bond and so grow with it, are Fe ±3.46, Cl ±0.17 μB.", "This is the lowest state found from 14 collinear starts. On the structure relaxed from parallel spins, rougher runs with fewer k-points give the states these energies in meV per Fe, by the share of Fe–Fe pairs that are opposed: this order (none at 3.48 Å and all at 6.22 Å), −3.8; none at 3.48 Å and half at 6.22 Å, −1.9; parallel, 0; 1/3 at 3.48 Å and 5/6 at 6.22 Å, +51. With each relaxed and with the full k-points, this state lies 3.6 meV per Fe below parallel spins. The list leaves out further states, from +52 up.", "The Fe ions lie on a symmetry axis with their d level partly filled. Uniform strains that split it led to no clearly lower state, but no run started from a Jahn–Teller distortion that alternates from ion to ion. So rev-vdW-DF2 could have missed a gap that needs such a distortion, or an order of the orbitals or charges.", "Band gap (rev-vdW-DF2): none, so it is a metal. The density of states at the Fermi level, averaged over about 0.1 eV, is 0.71 per eV per atom."]}, "run_times": {"this_calculation": ["VASP, rev-vdW-DF2 single point, 20 runs (light settings): from 16 s (3 atoms, 256 k-points) to 3.1 min (12 atoms, 64 k-points, spin-polarised) on 16 vCPUs, summing to 25 min.", "The learned potential PET-OMat, finite-difference Hessian to precondition DFT's relaxation, 9 runs: from 8 s (3 atoms) to 12 s (6 atoms) on 4 vCPUs (Intel Xeon), summing to 86 s.", "VASP, rev-vdW-DF2 relaxation, 9 runs: from 49 s (3 atoms, 196 k-points, 3 steps) to 34 min (12 atoms, 80 k-points, spin-polarised, 9 steps) on 16 vCPUs, summing to 74 min.", "VASP, rev-vdW-DF2 single point with band energies (6 atoms, 1,024 k-points, bands at 111 k-points, spin-polarised): 3.3 min on 16 vCPUs (AMD EPYC).", "Together these used 28 vCPU-hours."]}}